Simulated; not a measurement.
{"property": "core-level binding energies and their shifts (XPS)", "surface": "bare Al(111)", "species": "NO (nitric oxide), adsorbed whole. Its O is bonded to 1 Al of the surface; its N is bonded to 3 Al of the surface.", "structure_from": "r²SCAN+rVV10 in our DFT code relaxed it, after a search with a learned potential. It's the lowest structure found in which the adsorbate stays whole, but the search also met a lower product of a reaction. In that functional it lies at -2.90 eV from the clean slab and the free adsorbate.", "series": ["Core levels after adsorption of light diatomic gases on bare Al(111), changing the molecule", "Core levels after adsorption of NO on the close-packed faces of bare metals, changing the metal"], "slab": "The slab was cut from the bulk crystal, with 4 atomic layers. The lowest 2 are held at the bulk's places. Here its cell has 64 Al, N and O in all, on 1.10 nm², which makes 0.91 of the added species per nm².", "definition": "A binding energy is the energy that takes one electron out of that atom's core shell, with the other electrons relaxed and the nuclei held, as in the main line of an X-ray photoelectron spectrum (XPS). It counts from the Fermi level. For a shift from a gas, the clean face's work function is added. A shift is this line less the other, so that a positive one is a higher binding energy. Its initial-state part is the change in the depth of the shell's Kohn–Sham level without a hole, and its final-state part is the rest, which is negative where the hole is better screened. Satellites, multiplets and vibrations are left out.", "method": "Plane-wave PAW DFT in VASP 6.6.1, in r²SCAN, RPBE and PBEsol, all on that one structure, with a cutoff of 450 eV, real-space projectors, Gaussian smearing of 0.15 eV, a Γ-centred 3×3 mesh, and the Coulomb kernel cut off across the vacuum. The PAW files are Al_GW, N_GW and O. Each energy is the difference of two self-consistent total energies, with and without the hole (ΔSCF). The hole is spherical and has no spin, and the rest of the core is frozen. The runs have no spin. The electron goes to the Fermi level. Our own classical correction, for a charge and its mirror image with the calculated dipole, takes out the repulsion of the hole's periodic images. Charges are Bader's, from critic2, and count the hole's own. They're only a rough guide to a shift, since a hole makes its atom's basin swell, and the border between two atoms of one element moves easily. So a species' gain of Bader electrons overstates what the hole draws from the slab, most of all where its atom is bonded to the surface. A bond here is a distance within about 0.4 Å of the sum of two covalent radii.", "scale": "The calculation gives only differences, so each functional is made to match one measured line of each element, which no shift depends on: O 1s at 539.9 eV in H2O gas (as given by Ozaki et al., 2016); N 1s at 405.52 eV in NH3 gas (as given by Jana and Herbert, 2023); Al 2p3/2 at 72.7 eV from the Fermi level in aluminium (as given by Preobrajenski et al., 2021).", "known_errors": "Our lab check was on faces of metals, clean and with atoms or small molecules. r²SCAN missed 19 measured shifts of the substrate's own top atoms by 0.07 eV on average, or 20% of their mean size (RPBE by 0.06 eV and PBEsol by 0.06 eV), and by 0.1 at most, and had the right sign in 15 of the 15 of 0.2 eV or more. It missed 34 binding energies by 0.20 eV on average, or 0.05% (RPBE by 0.26 eV and PBEsol by 0.27 eV), and by 0.7 at most. In a change of those from one species or surface to another it missed by 0.29 eV, or 23% of the changes' mean size. That met our own marks. It had no case like this one, with such a species on this sort of substrate, so these values' errors may be larger. On the molecules by which we chose the PAW files, r²SCAN's shifts differed on average from those of all-electron PySCF, whose whole core relaxes, by 0.03 eV for O (2%; 8 molecules; 0.05 eV in the final-state part alone), 0.04 eV for N (1%; 8 molecules; 0.02 eV in the final-state part alone) and 0.15 eV for Al (6%; 6 molecules; 0.09 eV in the final-state part alone). In tests on Al, Cu or Ru, a line moved by 0.02 eV on average and 0.07 at most with the holes twice as far apart, at the same coverage (6 holes, in PBEsol); by 0.01 eV on average and 0.02 at most with a finer k-mesh (6 holes, in PBEsol); by 0.04 eV on average and 0.14 at most with a cutoff of 600 eV and exact projectors (6 holes, in r²SCAN). At the top of a tall species the holes' distance moved one by 0.11 eV. No thicker slab of a metal was tested. No shift of a surface species from a free molecule was checked against measurements, and such a one also has the error of the face's vacuum level. The lines are for this coverage, and include the field of the species in the other cells. In three PBEsol tests outside metals, a quarter of the coverage moved a line by 0.14 to 0.37 eV, or 14 to 27% of the species' change to the vacuum level. A line also depends on its structure: bonds 0.02 Å shorter moved one molecule's Hf 4f by 0.22 eV.", "substrate": {"about": "Its own lines are of a hole in a supercell of 64 atoms of the bulk crystal, at the slab's calculated lattice. The scales' crystals have lattices of their own, so even a pure metal's line can differ a little from the one that sets its scale.", "binding_energy_eV": {"Al 2p3/2": {"r²SCAN": 72.65, "RPBE": 72.64, "PBEsol": 72.64}}, "clean_face's_work_function_eV": {"r²SCAN": 4.07, "RPBE": 3.97, "PBEsol": 4.1}, "work_function_with_the_species_in_r²SCAN_eV": 4.45}, "lines": [{"line": "O 1s", "atom": "O1", "which_is": "O in NO, bonded to N, and to Al of the surface", "atoms_like_it_with_itself": 1, "bond_lengths_ang": {"N": [1.46], "surface Al": [1.77]}, "height_over_the_clean_face's_outermost_heavy_atom_ang": 1.8, "binding_energy_eV": {"r²SCAN": 530.33, "RPBE": 530.37, "PBEsol": 530.56}, "shifts": [{"from": "free H2O's O bonded to 2 H", "eV": {"r²SCAN": -5.5, "RPBE": -5.56, "PBEsol": -5.24}, "initial-state_part_in_r²SCAN_eV": -0.05, "final-state_part_in_r²SCAN_eV": -5.45}], "in_r²SCAN": {"bader_charge_without_and_with_the_hole_e": [-0.89, -0.58], "species'_gain_of_bader_electrons_with_the_hole": 0.61, "correction_for_the_hole's_images_already_included_eV": -0.01}}, {"line": "N 1s", "atom": "N2", "which_is": "N in NO, bonded to O, and to 3 Al of the surface", "atoms_like_it_with_itself": 1, "bond_lengths_ang": {"O": [1.46], "surface Al": [1.86, 1.86, 2.07]}, "height_over_the_clean_face's_outermost_heavy_atom_ang": 1.0, "binding_energy_eV": {"r²SCAN": 397.5, "RPBE": 397.55, "PBEsol": 397.79}, "shifts": [{"from": "free NH3's N bonded to 3 H", "eV": {"r²SCAN": -3.95, "RPBE": -4.0, "PBEsol": -3.63}, "initial-state_part_in_r²SCAN_eV": 1.29, "final-state_part_in_r²SCAN_eV": -5.24}], "in_r²SCAN": {"bader_charge_without_and_with_the_hole_e": [-1.45, -1.17], "species'_gain_of_bader_electrons_with_the_hole": 0.54, "correction_for_the_hole's_images_already_included_eV": 0.0}}, {"line": "Al 2p3/2", "atom": "Al3", "which_is": "surface Al bonded to 9 Al, and to O and N of the species", "atoms_like_it_with_itself": 1, "bond_lengths_ang": {"Al": "2.79 to 3.00", "species O": [1.77], "species N": [2.07]}, "height_over_the_clean_face's_outermost_heavy_atom_ang": 0.2, "binding_energy_eV": {"r²SCAN": 72.91, "RPBE": 72.92, "PBEsol": 72.91}, "shifts": [{"from": "the substrate's own line", "eV": {"r²SCAN": 0.26, "RPBE": 0.28, "PBEsol": 0.26}, "initial-state_part_in_r²SCAN_eV": -0.02, "final-state_part_in_r²SCAN_eV": 0.28}], "in_r²SCAN": {"bader_charge_without_and_with_the_hole_e": [1.09, 0.03], "correction_for_the_hole's_images_already_included_eV": 0.0}}, {"line": "Al 2p3/2", "atom": "Al4", "which_is": "surface Al bonded to 8 Al, and to N of the species", "atoms_like_it_with_itself": 2, "bond_lengths_ang": {"Al": "2.73 to 3.00", "species N": [1.86]}, "height_over_the_clean_face's_outermost_heavy_atom_ang": 0.1, "binding_energy_eV": {"r²SCAN": 72.75, "RPBE": 72.77, "PBEsol": 72.78}, "shifts": [{"from": "the substrate's own line", "eV": {"r²SCAN": 0.1, "RPBE": 0.13, "PBEsol": 0.13}, "initial-state_part_in_r²SCAN_eV": -0.04, "final-state_part_in_r²SCAN_eV": 0.14}], "in_r²SCAN": {"bader_charge_without_and_with_the_hole_e": [0.8, -0.42], "correction_for_the_hole's_images_already_included_eV": 0.0}}], "agreement_of_the_functionals": {"shifts_whose_sign_they_agree_on": 4, "shifts_whose_sign_they_disagree_on": 0, "their_mean_span": "0.18 eV, or 8% of the shifts' mean size"}, "clean_face's_top_atoms'_binding_energies_in_r²SCAN_eV": ["Al bonded to 9 Al, 0.0 Å deep: 72.58", "Al bonded to 12 Al, 2.3 Å deep: 72.63"], "structure": {"about": "In Å, with z along the outward normal. The atoms with lines are numbered, and the rest of the species and the slab's nearest atoms follow.", "cell_ang": [[11.281, 0.0, 0.0], [-5.641, 9.77, 0.0], [0.0, 0.0, 19.0]], "atoms": ["O1 0.00 0.00 0.00", "N2 1.04 -0.60 -0.84", "Al3 -0.63 0.36 -1.62", "Al4 2.37 0.39 -1.69", "Al 0.85 -2.24 -1.69", "Al 3.68 2.78 -1.76", "Al 5.11 0.32 -1.77", "Al -1.99 2.79 -1.82", "Al -3.41 0.33 -1.82", "Al 3.67 1.12 -4.10", "Al 0.85 2.80 -1.86", "Al -2.00 -2.13 -1.86", "Al 3.72 -2.15 -1.83", "Al 0.83 1.12 -4.08", "Al 2.26 -1.31 -4.07", "Al -1.97 1.14 -4.12", "Al -0.55 -1.28 -4.08"]}, "run_times": ["the ground state of a slab in VASP, in PBEsol and then RPBE and then r²SCAN (66 atoms): 335 s on 16 vCPUs (AMD EPYC).", "a core hole of a slab in VASP, in PBEsol and then RPBE and then r²SCAN, 4 runs (66 atoms): 334 to 540 s each on 16 vCPUs (AMD EPYC, Intel Xeon)."]}